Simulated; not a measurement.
{"formula": "Zn2VO4", "space_group": "Imma", "property": "phonon spectrum", "method": {"name": "harmonic phonons by finite displacements in r²SCAN+U", "program": "The DFT code for the forces and phonopy 4.13 for the interpolation, with our own scripts for the force constants and sums", "known_error": "In our tests of r²SCAN on magnetic insulators, mostly with a U, the highest optical frequency at Γ, without any longitudinal shift, was typically 1% from the measured one and at worst 35% (17 crystals), and the entropy, which lacks the spins' part, up to 22% too low (4)."}, "notes": ["The force constants are from frozen waves at 6 distinct wavevectors, on a superlattice that is at least 11 Å across.", "Its magnetic state has less symmetry than its space group, as has any distortion that comes with it, which can split modes, and where it makes two kinds of one named point, the softer is listed.", "The LO–TO splitting is from Born charges and ε∞ found by perturbation theory with PBEsol+U, on the crystal as relaxed in PBEsol+U, with a U of 2.4 eV on V, so the longitudinal modes and the highest frequency are less sure than the rest.", "The optical frequencies at Γ are without the shift of the longitudinal modes.", "The sums over the modes are given whether or not the crystal survives to each temperature, and leave out anharmonicity, thermal expansion and the spins' part.", "An instability between the calculated wavevectors could be missed, as could a weak one to a uniform strain.", "The Debye temperature is that of a Debye spectrum with the same mean frequency, and can lie far from the usual one, which rests on the sound waves.", "The dispersion's lines are in the reciprocal axes of the conventional cell, and run from Γ up to the wave that doubles the primitive cell. A point with * is interpolated, which is least sure for the lowest branches, and can make a real mode imaginary. At ζ = 0 the longitudinal modes have their shift for that direction. The moments make some equivalent directions unlike. Each line is only one of those, and its indices don't say which.", "Wavevectors q are in the reciprocal axes of the conventional cell.", "The remaining notes are on the crystal's structure and ground state.", "r²SCAN+U can choose the wrong magnetic order, or give one to a crystal that really has none.", "A U can give moments to a compound with one d electron that really has none, as it does the metal SrVO₃, and VO₂, whose ions really pair."], "structure": {"cell": {"a": 5.929, "b": 5.934, "c": 8.405}, "sites": [["Zn", "4a", 0, 0, 0], ["Zn", "4e", 0, 0.25, 0.6173], ["V", "4c", 0.25, 0.25, 0.25], ["O", "8h", 0, 0.0259, 0.2535], ["O", "8i", 0.2387, 0.25, 0.0271]], "relaxed_in": "r²SCAN+U (U = 1 eV on V)", "starting_structure": "a calculated one from the Materials Project"}, "values": {"has_imaginary_modes": false, "highest_frequency_cm-1": 736, "optical_frequencies_at_gamma_cm-1": [87, 108, 127, 139, 146, 147, 162, 168, 172, 177, 184, 258, 259, 277, 297, 299, 305, 319, 325, 332, 346, 375, 378, 402, 415, 416, 428, 455, 477, 481, 505, 532, 556, 557, 566, 575, 646, 646, 692], "highest_longitudinal_frequency_at_gamma_cm-1": 736, "frequencies_at_zone_boundary_cm-1": {"q = (0, 1/2, 1/2)": [74, 78, 103, 104, 116, 117, 135, 154, 163, 172, 182, 189, 198, 228, 244, 262, 272, 273, 304, 326, 329, 342, 343, 369, 382, 389, 395, 419, 434, 458, 461, 468, 505, 525, 536, 543, 554, 577, 594, 629, 688, 714], "q = (1/2, 0, 1/2)": [80, 88, 101, 110, 117, 132, 132, 144, 164, 166, 177, 219, 225, 247, 263, 271, 276, 280, 280, 309, 316, 317, 333, 366, 398, 406, 410, 421, 440, 446, 458, 483, 504, 518, 550, 555, 557, 559, 643, 660, 670, 677], "q = (0, 0, 1)": [89, 93, 107, 114, 127, 142, 148, 154, 162, 162, 181, 185, 218, 228, 239, 261, 268, 274, 287, 296, 346, 353, 368, 396, 402, 405, 413, 419, 427, 435, 468, 497, 521, 527, 535, 552, 577, 580, 616, 630, 665, 692], "q = (1/2, 1/2, 0)": [99, 99, 113, 113, 135, 135, 147, 147, 161, 161, 196, 196, 238, 239, 262, 262, 284, 284, 296, 296, 332, 332, 338, 338, 398, 398, 416, 416, 443, 443, 490, 490, 499, 499, 552, 552, 565, 565, 627, 628, 667, 667]}, "dispersion_cm-1": {"(ζ, 0, 0)": {"ζ = 0": [0, 0, 0, 87, 108, 127, 146, 147, 147, 162, 168, 172, 177, 184, 258, 259, 277, 297, 305, 315, 319, 325, 346, 375, 378, 403, 408, 415, 428, 455, 477, 481, 505, 532, 556, 557, 565, 575, 607, 646, 646, 692], "ζ = 1/2*": [71, 98, 105, 111, 123, 136, 144, 146, 158, 158, 175, 200, 233, 250, 254, 260, 269, 293, 294, 295, 324, 333, 342, 361, 376, 389, 424, 432, 435, 439, 488, 489, 507, 534, 543, 550, 561, 588, 616, 636, 669, 671], "ζ = 1": [89, 93, 107, 114, 127, 142, 148, 154, 162, 162, 181, 185, 218, 228, 239, 261, 268, 274, 287, 296, 346, 353, 368, 396, 402, 405, 413, 419, 427, 435, 468, 497, 521, 527, 535, 552, 577, 580, 616, 630, 665, 692]}, "(0, ζ, 0)": {"ζ = 0": [0, 0, 0, 88, 108, 127, 139, 146, 153, 162, 168, 172, 177, 184, 258, 259, 297, 299, 305, 311, 319, 325, 332, 354, 375, 403, 415, 416, 426, 428, 455, 477, 481, 505, 532, 556, 557, 566, 646, 646, 666, 692], "ζ = 1/2*": [68, 98, 114, 116, 117, 129, 134, 157, 160, 168, 173, 182, 190, 193, 261, 264, 276, 284, 288, 308, 326, 361, 362, 367, 374, 394, 412, 427, 444, 445, 446, 476, 508, 524, 527, 544, 544, 571, 630, 638, 657, 696], "ζ = 1": [89, 93, 107, 114, 127, 142, 148, 154, 162, 162, 181, 185, 218, 228, 239, 261, 268, 274, 287, 296, 346, 353, 368, 396, 402, 405, 413, 419, 427, 435, 468, 497, 521, 527, 535, 552, 577, 580, 616, 630, 665, 692]}, "(0, 0, ζ)": {"ζ = 0": [0, 0, 0, 87, 108, 127, 139, 147, 147, 162, 168, 172, 177, 184, 258, 277, 297, 299, 305, 319, 325, 332, 332, 346, 378, 384, 415, 416, 428, 441, 455, 477, 482, 505, 556, 557, 566, 575, 619, 646, 692, 736], "ζ = 1/2*": [71, 77, 97, 112, 123, 133, 135, 137, 164, 167, 167, 171, 182, 194, 252, 279, 280, 284, 309, 313, 328, 347, 353, 373, 381, 387, 415, 417, 436, 445, 460, 462, 495, 539, 547, 554, 558, 577, 613, 635, 696, 717], "ζ = 1": [89, 93, 107, 114, 127, 142, 148, 154, 162, 162, 181, 185, 218, 228, 239, 261, 268, 274, 287, 296, 346, 353, 368, 396, 402, 405, 413, 419, 427, 435, 468, 497, 521, 527, 535, 552, 577, 580, 616, 630, 665, 692]}}, "density_of_states": {"bin_width_cm-1": 40, "percent_of_modes": [0, 1, 8, 11, 8, 4, 9, 6, 8, 6, 8, 5, 5, 8, 3, 3, 4, 2, 0]}, "mean_frequency_cm-1": 344, "mean_frequency_by_element_cm-1": {"Zn": 178, "V": 288, "O": 440}, "debye_temperature_of_the_mean_frequency_K": 659, "widest_gap_cm-1": 0, "zero_point_energy_meV_per_atom": 63.9, "vibrational_free_energy_meV_per_atom": {"50 K": 64, "100 K": 62, "200 K": 54, "298 K": 37, "600 K": -50, "1000 K": -220}, "vibrational_entropy_J_per_K_mol_atoms": {"50 K": 1.1, "100 K": 4.5, "200 K": 12.5, "298 K": 19.5, "600 K": 34.6, "1000 K": 46.8}, "isochoric_heat_capacity_J_per_K_mol_atoms": {"50 K": 2.7, "100 K": 7.8, "200 K": 15.5, "298 K": 19.4, "600 K": 23.3, "1000 K": 24.3}, "isochoric_specific_heat_at_298_K_J_per_g_K": 0.554, "mean_on_site_force_constant_N_per_m": {"Zn": 156, "V": 315, "O": 202}, "rms_displacement_along_one_axis_at_298_K_Å": {"Zn": 0.081, "V": 0.069, "O": 0.075}, "rms_displacement_along_one_axis_at_0_K_Å": {"Zn": 0.042, "V": 0.039, "O": 0.053}, "rms_displacement_by_axis_at_298_K_Å": {"Zn": {"a": 0.082, "b": 0.077, "c": 0.083}, "V": {"a": 0.067, "b": 0.071, "c": 0.07}, "O": {"a": 0.075, "b": 0.077, "c": 0.075}}}, "ground_state": {"method": "r²SCAN+U", "program": "dft", "energy_above_hull_meV_per_atom": 20, "magnetic_order": "antiferromagnetic"}, "notes_on_the_results": {"notes": ["The zone's boundary is listed only where a wave doubles the cell. The softest mode there has 46% of its kinetic energy on Zn, 29% on V and 25% on O, and moves the atoms mostly along a.", "The spectrum has no gap wider than 6 cm⁻¹.", "The forces are those of its calculated antiferromagnetic order at 0 K."]}, "run_times": {"this_property": ["r²SCAN+U single point, 119 runs (spin-polarised): from 44 s (28 atoms, 96 k-points) to 2.9 min (56 atoms, 48 k-points) on 16 vCPUs (AMD EPYC), summing to 3.1 h.", "PBEsol+U single point, 2 runs (28 atoms, 32 k-points, spin-polarised): 14 to 17 s each on 4 vCPUs (AMD EPYC).", "PBEsol+U single point (28 atoms, 147 k-points, spin-polarised): 15 s on 16 vCPUs (AMD EPYC).", "PBEsol+U search for the lowest filling of the orbitals (28 atoms, 15 k-points, spin-polarised, light settings): 67 s on 4 vCPUs (AMD EPYC).", "PBEsol+U relaxation (28 atoms, 32 k-points, spin-polarised, 6 steps): 19 s on 16 vCPUs (AMD EPYC).", "PBEsol+U single point with band energies, 3 runs (28 atoms, 147 k-points, spin-polarised): from 18 s (bands at 42 k-points) to 27 s (bands at 82 k-points) on 16 vCPUs (AMD EPYC), summing to 65 s.", "PBEsol+U DFPT permittivity and Born charges with their ground state (28 atoms, 81 k-points, 160-point k-mesh for the field's response in a reduced basis, spin-polarised): 5.8 min on 32 vCPUs (Intel Xeon).", "phonopy, phonon spectrum and thermal properties from given force constants (14 atoms): 31 s on 4 vCPUs (Intel Xeon).", "phonopy, phonon density of states from given force constants (14 atoms): 14 s on 4 vCPUs (Intel Xeon).", "phonopy, phonon dispersion from given force constants (14 atoms): 2 s on 4 vCPUs (Intel Xeon).", "Together these used 53 vCPU-hours."]}}